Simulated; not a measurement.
{"formula": "Pd9Te4", "space_group": "P2_1/c", "property": "surface energy and work function", "of": {"face": "(0 0 1)", "termination": "Pd, with Pd at 0.08 Å and Pd at 0.23 Å beneath it as cut"}, "method": {"name": "r²SCAN on a slab", "program": "dft", "known_error": "In our r²SCAN tests, work functions were 0.2 eV too low on average and up to 0.7 (37 faces of 16 crystals), and five elements' mean surface energies within 21% of measurement; compounds' are untested."}, "notes": ["The surface stress is rough: in our test on one face of a metal, it went from 0.8 to 1.9 N/m with the mesh and the thickness.", "The cut breaks 22.7 Pd–Pd (2.81 to 3.14 Å) and 22.7 Pd–Te (2.73 to 3.03 Å) bonds per nm², for the two new faces together.", "The slab is bare and stoichiometric. A learned potential (PET-OMat) chose its cut and starting positions, from which r²SCAN relaxed it, with its middle held. A reconstruction may have been missed, and no other thickness was tried.", "The values leave out spin–orbit coupling."], "caution": "Some of these results are doubtful; see the notes after them.", "values": {"surface_energy_J_per_m2": 0.76, "work_function_eV": 4.83, "tensile_surface_stress_averaged_over_directions_N_per_m": -0.4, "outer_atoms_move_out_from_slab_middle_A": {"Pd": -2.22}}, "structure": {"cell": {"a": 7.517, "b": 14.083, "c": 8.956, "beta": 91.58}, "sites": [["Pd", "4e", -0.0042, 0.1325, 0.1923], ["Pd", "4e", 0.0854, 0.5639, 0.6064], ["Pd", "4e", 0.1524, 0.1708, 0.7015], ["Pd", "4e", 0.2269, 0.6929, 0.8241], ["Pd", "4e", 0.2897, 0.1778, 0.3948], ["Pd", "4e", 0.3348, 0.642, 0.1386], ["Pd", "4e", 0.3916, 0.0474, 0.1427], ["Pd", "4e", 0.4567, 0.0619, 0.6118], ["Pd", "4e", 0.4916, 0.6507, 0.6093], ["Te", "4e", 0.0417, 0.7487, 0.067], ["Te", "4e", 0.2062, 0.5053, 0.8882], ["Te", "4e", 0.253, 0.0041, 0.8537], ["Te", "4e", 0.4498, 0.2376, 0.142]], "relaxed_in": "r²SCAN", "starting_structure": "a measured one from the Crystallography Open Database", "slab": {"atoms": 104, "thickness_A": 17.9, "surface_cell": {"a": 7.52, "b": 14.08, "gamma": 90.0}}}, "ground_state": {"method": "r²SCAN", "program": "dft", "energy_above_hull_meV_per_atom": 7, "magnetic_order": "none"}, "notes_on_the_results": {"notes": ["Relaxing forms new Pd–Te bonds of 2.55 Å in place of severed ones.", "It moves Pd atoms by up to 3.5 Å, so the values are of a face that has rearranged, and may no longer end as it was cut.", "Another cut of this face gives 0.76 J/m²."]}, "run_times": {"this_property": ["The learned potential PET-OMat, first guess at the structure, which DFT may not use (52 atoms): 11 s on 4 vCPUs (AMD EPYC).", "The learned potential PET-OMat, screening and relaxations of candidate slabs, 3 runs (at most 112 atoms): from 2.8 min (1 face) to 13 min (11 faces) on 16 vCPUs (AMD EPYC), summing to 19 min.", "r²SCAN relaxation in a fixed cell, 2 runs (104 atoms, 15 k-points, cell with vacuum): 2.8 min (6 steps) and 6.4 min (5 steps) on 16 vCPUs.", "r²SCAN single point, 2 runs: 3.7 min (104 atoms, 28 k-points, cell with vacuum) and 5.5 min (52 atoms, 280 k-points) on 16 vCPUs (AMD EPYC).", "r²SCAN single point, 2 runs: 8 s (52 atoms, 256 k-points) and 10 s (104 atoms, 32 k-points, cell with vacuum) on one H100 GPU.", "r²SCAN relaxation in a fixed cell, 3 runs (cell with vacuum): from 6.3 min (52 atoms, 25 k-points, 10 steps) to 12 min (104 atoms, 15 k-points, 13 steps) on 16 vCPUs (AMD EPYC), summing to 27 min.", "r²SCAN single point, 4 runs: from 3.2 min (52 atoms, 56 k-points, cell with vacuum) to 7.1 min (104 atoms, 32 k-points, cell with vacuum) on 16 vCPUs (AMD EPYC), summing to 17 min.", "Together these used 22 vCPU-hours and 18 s of an H100.", "These runs were for 5 cuts of its faces together."]}}